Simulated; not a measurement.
{"formula": "Rb2KAl3F12", "space_group": "R-3m", "property": "effective masses", "method": {"name": "r²SCAN without spin–orbit coupling or phonons, as the bare bands' conductivity masses, averaged over each edge's carriers at 300 K", "program": "The DFT code and BoltzTraP2 26.3.1", "known_error": "We have no test on bands as narrow as its holes', whose masses depend strongly on the functional, and whose real carriers often hop as small polarons, while in our tests the electrons' masses of 12 semiconductors were 8% off HSE06's."}, "notes": ["A carrier's mass is the harmonic mean over directions.", "The distance to the next band is the least at one k-point, among the states within 0.1 eV of the edge.", "Coordinates of k are in the reciprocal axes of the conventional cell.", "The remaining notes are on the crystal's structure and ground state.", "The gap of a halide in r²SCAN is typically 25 to 35% too narrow, by our tests."], "structure": {"cell": {"a": 7.041, "c": 17.931}, "sites": [["Rb", "6c", 0, 0, 0.3811], ["K", "3a", 0, 0, 0], ["Al", "9d", 0.5, 0, 0.5], ["F", "18h", 0.1252, 0.8748, 0.1553], ["F", "18h", 0.1471, 0.8529, 0.7367]], "relaxed_in": "r²SCAN", "starting_structure": "a calculated one from the Alexandria database"}, "values": {"electron_mass_mₑ": 0.54, "electron_masses_by_direction_mₑ": {"in the ab plane": 0.53, "along c": 0.57}, "electron_density_of_states_mass_mₑ": 0.54, "effective_density_of_conduction_states_at_300_K_per_cm3": 9.9e+18, "conduction_bottom_at": "Γ", "distance_to_the_next_conduction_band_eV": 2.52, "hole_mass_mₑ": 18, "hole_masses_by_direction_mₑ": {"in the ab plane": 17, "along c": 23}, "hole_density_of_states_mass_mₑ": 35, "effective_density_of_valence_states_at_300_K_per_cm3": 5.1e+21, "valence_top_at": "near k = (0.17, 0, 1.33)", "distance_to_the_next_valence_band_eV": 0.0}, "ground_state": {"method": "r²SCAN", "program": "dft", "energy_above_hull_meV_per_atom": 5, "magnetic_order": "none"}, "run_times": {"this_property": ["r²SCAN single point with band energies, 2 runs (18 atoms, 50 k-points): 14 s (bands at 1 k-point) and 23 s (bands at 32 k-points) on 4 vCPUs (Intel Xeon).", "r²SCAN single point with band energies, 4 runs (18 atoms, 50 k-points): from 18 s to 23 s (both of those: bands at 320 k-points) on 16 vCPUs (Intel Xeon), summing to 79 s.", "BoltzTraP2, band interpolation and Boltzmann transport (18 atoms, 10 bands, 345 irreducible k-points): 5 s on 4 vCPUs (AMD EPYC).", "Together these used 24 vCPU-minutes."]}}